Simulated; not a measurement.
{"formula": "Cs3La2ErTe6", "space_group": "C2/m", "property": "effective masses", "method": {"name": "r²SCAN+rVV10 without spin–orbit coupling or phonons, as the bare bands' conductivity masses, averaged over each edge's carriers at 300 K", "program": "Our DFT code and BoltzTraP2 26.3.1", "known_error": "We have no test with 4f electrons in the core, and in our tests against HSE06 with spin–orbit coupling, r²SCAN's mean masses were 8% off for the electrons of 12 semiconductors and 13% off for the holes of nine, which were mostly too light."}, "notes": ["A carrier's mass is the harmonic mean over directions.", "The distance to the next band is the least at one k-point, among the states within 0.1 eV of the edge.", "Spin–orbit coupling on its heavy atoms can change the masses markedly.", "Real 4f levels, which are left out, can lie within the gap, and then take the place of a band edge.", "Coordinates of k are in the reciprocal axes of the conventional cell.", "The remaining notes are on the crystal's structure and ground state.", "Er is calculated as trivalent, with its 4f electrons held in the core, so their moment and levels are left out. Its PAW file is pslibrary's, regenerated with an added f projector that was set by agreement with VASP.", "The gap in r²SCAN+rVV10 is typically 20 to 30% too narrow, by our tests.", "With spin–orbit coupling a gap in r²SCAN+rVV10 is usually too narrow, so it needn't be nearer the real one than the gap without.", "The ground state's values with spin–orbit coupling are our DFT code's without it, plus the changes that VASP finds in r²SCAN, since our DFT code can't add it with our PAW files that hold 4f electrons in the core."], "caution": "The crystal's structure or ground state is in some doubt; see the notes after the results.", "values": {"electron_mass_mₑ": 0.54, "electron_masses_by_direction_mₑ": {"at 3° from the normal to the ab plane": 0.63, "across that direction": 0.5}, "electron_density_of_states_mass_mₑ": 1.3, "effective_density_of_conduction_states_at_300_K_per_cm3": 3.8e+19, "conduction_bottom_at": "zone-boundary point k = (0, 1, 0)", "distance_to_the_next_conduction_band_eV": 0.23, "hole_mass_mₑ": 0.73, "hole_masses_by_direction_mₑ": {"along a": 0.52, "along b": 0.54, "normal to the ab plane": 3.0}, "hole_density_of_states_mass_mₑ": 1.3, "effective_density_of_valence_states_at_300_K_per_cm3": 3.9e+19, "valence_top_at": "Γ", "distance_to_the_next_valence_band_eV": 0.0}, "structure": {"cell": {"a": 8.035, "b": 13.917, "c": 9.251, "beta": 106.85}, "sites": [["Cs", "2a", 0, 0, 0], ["Cs", "4g", 0, 0.3287, 0], ["La", "4h", 0, 0.1662, 0.5], ["Er", "2d", 0, 0.5, 0.5], ["Te", "4i", 0.2463, 0, 0.697], ["Te", "8j", 0.2246, 0.3402, 0.6947]], "relaxed_in": "r²SCAN+rVV10", "starting_structure": "a calculated one from the Alexandria database"}, "ground_state": {"method": "r²SCAN+rVV10", "program": "our DFT code", "energy_above_hull_meV_per_atom": 6, "magnetic_order_without_4f_moments": "none"}, "notes_on_the_results": {"notes": ["Two bands meet at the valence top, to within 5 meV.", "The remaining notes are on the crystal's structure and ground state.", "The ground state's band edges weren't searched for again with spin–orbit coupling, so its gap with that may be too wide."]}, "run_times": {"this_property": ["Our DFT code, r²SCAN+rVV10 single point with band energies, 6 runs (12 atoms, 3×3×3 k-mesh): from 20 s (bands at 33 k-points) to 48 s (bands at 320 k-points) on 16 vCPUs (Intel Xeon), summing to 3.5 min.", "BoltzTraP2, band interpolation and Boltzmann transport (12 atoms, 6 bands, 748 irreducible k-points): 21 s on 4 vCPUs (AMD EPYC).", "Together these used 58 vCPU-minutes."]}}